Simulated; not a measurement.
{"formula": "Y2Fe3Al14", "space_group": "P6_3/mmc", "property": "orbital make-up of the electronic states", "method": {"name": "r²SCAN, with Löwdin's projections of the states", "program": "our DFT code", "known_error": "In our tests on 61 crystals, our DFT code and VASP agreed within 0.05 eV on a centre and 1 point on a share nine times in ten, but another choice of orbitals often changes a share by 10 to 60% of itself, and typically moves a centre by 0.1 eV, or by 0.3 for an early metal's d and 0.7 for a metal's p."}, "notes": ["Our DFT code projects the states on free atoms' orbitals, made orthogonal by Löwdin's method, and our own script averages over energy, so counts and shares are approximate.", "A shell's centre is the mean energy of the middle 80% of its filled states, over all its element's atoms, and its marks are the means around their 10% and 90% points. Its count includes its share of the bonds, so a formally empty shell has one too.", "Energies are from the Fermi level, and states are counted down to −12 eV, or −17 for Y 4d and Al 3p. A shell may have gaps between its marks, so its centre is a mean and needn't be a level. Weight in a distant band can pull a mark far out, and the centre too.", "Densities of states are of both spins, and are converged to about 5%, except beside narrow peaks and in dips. Those at the Fermi level are averaged over about 0.1 eV, so beside a steep edge they take in its tail.", "The rest of the states lies in shells that aren't named, such as most elements' outer s, or in no orbital, as between the atoms. Most metals' empty p shells aren't projected on, so their neighbours' counts and shares take in part of that weight.", "The d shell of Y is wide enough to take in part of the neighbours' states, so its weight in the filled states and at the Fermi level can be too high.", "The remaining notes are on the crystal's structure and ground state.", "r²SCAN puts the magnetic metals Cr, Fe and Co too low in energy beside many of their compounds, so one that has been made can seem unstable, most of all where that element is among its competing phases."], "caution": "The crystal's structure or ground state is in some doubt; see the notes after the results.", "structure": {"cell": {"a": 8.87, "c": 8.727}, "sites": [["Y", "2b", 0, 0, 0.25], ["Y", "2c", "1/3", "2/3", 0.25], ["Fe", "6g", 0.5, 0, 0], ["Al", "4f", "1/3", "2/3", 0.5927], ["Al", "12j", 0.3727, 0.0326, 0.25], ["Al", "12k", 0.1734, 0.3468, 0.0209]], "relaxed_in": "r²SCAN", "starting_structure": "a calculated one from the Alexandria database"}, "values": {"filled_shells": {"Y 4d": {"electrons_per_atom": 2.3, "centre_eV": -2.31, "lower_mark_eV": -6.2, "upper_mark_eV": -0.4}, "Fe 3d": {"electrons_per_atom": 7.2, "centre_eV": -1.33, "lower_mark_eV": -3.3, "upper_mark_eV": -0.4}, "Al 3p": {"electrons_per_atom": 2.2, "centre_eV": -3.82, "lower_mark_eV": -8.1, "upper_mark_eV": -0.7}}, "states_at_the_fermi_level_per_eV_per_atom": 0.39, "mean_states_per_eV_per_atom_in_ranges_from_the_fermi_level": {"−1.5 to 0 eV": 0.85, "−0.3 to 0 eV": 0.51, "0 to 0.3 eV": 0.28, "0 to 1.5 eV": 0.35}, "shares_at_the_fermi_level_percent": {"Al 3p": 40, "Fe 3d": 33, "Y 4d": 13, "the rest": 15}, "states_at_the_fermi_level_per_eV_per_atom_of_its_element": {"Y 4d": 0.47, "Fe 3d": 0.82, "Al 3p": 0.21}}, "ground_state": {"method": "r²SCAN", "program": "our DFT code", "energy_above_hull_meV_per_atom": 7, "magnetic_order": "ferromagnetic", "kind_of_order_is_decided_in_this_method": false}, "notes_on_the_results": {"notes": ["Within 1.5 eV of the Fermi level the density of states, per eV and atom and averaged over about 0.1 eV, is highest (1.22) at −0.85 eV. It stays above half of that from −1.53 to −0.28 eV, which reaches beyond those 1.5 eV. Within 1.5 eV of the Fermi level it is lowest (0.080) at +0.50 eV.", "The remaining notes are on the crystal's structure and ground state.", "The magnetic order is undecided, since the lowest states are too close to rank with confidence. DFT often gives a metal weak moments that the real one lacks, so this one's may not be real."]}, "run_times": {"this_property": ["Our DFT code, r²SCAN single point with density of states (38 atoms, 100 k-points, 648-point k-mesh for the density of states, spin-polarised): 4.9 min on 16 vCPUs (AMD EPYC)."]}}